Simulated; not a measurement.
{"formula": "LiDyW2O8", "space_group": "P2/c", "property": "effective masses", "method": {"name": "r²SCAN without spin–orbit coupling or phonons, as the bare bands' conductivity masses, averaged over each edge's carriers at 300 K", "program": "Our DFT code and BoltzTraP2 26.3.1"}, "notes": ["A carrier's mass is the harmonic mean over directions.", "The distance to the next band is the least at one k-point, among the states within 0.1 eV of the edge.", "Spin–orbit coupling on its heavy atoms can change the masses markedly.", "Real 4f levels, which are left out, can lie within the gap, and then take the place of a band edge.", "Coordinates of k are in the reciprocal axes of the conventional cell.", "The remaining notes are on the crystal's structure and ground state.", "Dy is calculated as trivalent, with its 4f electrons held in the core, so their moment and levels are left out. Its PAW file is pslibrary's, regenerated with an added f projector that was set by agreement with VASP.", "The gap in r²SCAN is usually too narrow, but the 4f levels that are left out, above all Pr's and Tb's, can really lie inside a wide gap, and make the real one narrower still.", "The ground state's values with spin–orbit coupling are our DFT code's without it, plus the changes that VASP finds in r²SCAN, since our DFT code can't add it with our PAW files that hold 4f electrons in the core."], "caution": "Some of these results are doubtful; see the notes after them.", "values": {"electron_mass_mₑ": 5.2, "electron_masses_by_direction_mₑ": {"along b": 3.5, "at 3° from the normal to the bc plane": 4.9, "at 3° from c": 12}, "electron_density_of_states_mass_mₑ": 5.6, "effective_density_of_conduction_states_at_300_K_per_cm3": 3.3e+20, "conduction_bottom_at": "zone-boundary point k = (0, 0.5, 0)", "distance_to_the_next_conduction_band_eV": 0.0, "hole_mass_mₑ": 3.4, "hole_masses_by_direction_mₑ": {"along b": 2.4, "at 12° from [10−1]": 2.9, "at 31° from [101]": 9.1}, "hole_density_of_states_mass_mₑ": 4.1, "effective_density_of_valence_states_at_300_K_per_cm3": 2.1e+20, "valence_top_at": "zone-boundary point k = (0.5, 0, 0)", "distance_to_the_next_valence_band_eV": 0.0}, "structure": {"cell": {"a": 4.983, "b": 5.837, "c": 10.857, "beta": 113.33}, "sites": [["Li", "2e", 0, 0.2567, 0.25], ["Dy", "2f", 0.5, 0.6968, 0.25], ["W", "4g", 0.2659, 0.1817, 0.0185], ["O", "4g", 0.1445, 0.1089, 0.5946], ["O", "4g", 0.2259, 0.3724, 0.1374], ["O", "4g", 0.2893, 0.3711, 0.894], ["O", "4g", 0.3561, 0.0832, 0.3854]], "relaxed_in": "r²SCAN", "starting_structure": "a calculated one from the Materials Project"}, "ground_state": {"method": "r²SCAN", "program": "our DFT code", "energy_above_hull_meV_per_atom": 0, "magnetic_order_without_4f_moments": "none"}, "notes_on_the_results": {"on_the_method": {"known_error": "We have no test on bands as narrow as its electrons' and holes', whose masses depend strongly on the functional, and whose real carriers often hop as small polarons."}}, "run_times": {"this_property": ["Our DFT code, r²SCAN single point with band energies, 5 runs (24 atoms, 36 k-points): from 14 s (bands at 57 k-points) to 23 s (bands at 320 k-points) on 16 vCPUs, summing to 95 s.", "Our DFT code, r²SCAN single point with band energies (24 atoms, 36 k-points, bands at 12 k-points): 13 s on 4 vCPUs (AMD EPYC).", "BoltzTraP2, band interpolation and Boltzmann transport (24 atoms, 12 bands, 478 irreducible k-points): 28 s on 4 vCPUs (AMD EPYC).", "Together these used 28 vCPU-minutes."]}}